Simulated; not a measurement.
{"film": "amorphous In–Ga oxide (In:Ga = 1:2)", "defect": "one H in an oxygen vacancy", "method": "Plane-wave PAW DFT in VASP 6.6.1, with the potentials In_d, Ga_d_GW, Zn, O and H, at 450 eV, in a periodic amorphous cell of about 72 metal atoms, made self-consistent at the one k-point (¼, ¼, ¼). Each run begins with a rough one in PBEsol, which in a charged cell gives a BRMIX warning, as it starts from neutral atoms. Every run is a single point at a structure that r²SCAN relaxed in our DFT code, in a cell that a learned potential had quenched. A defect's structure is a minimum from a search about one site. It needn't be the lowest there, nor its charge the stable one. The cell has one defect for about 100 O, and a uniform background cancels any charge. Its O are matched to the perfect film's by the least movement, which also names any vacant site, and a distance from the defect is from the nearest of that site and its H. r²SCAN and LAK are meta-GGAs, and HSE06 is a screened hybrid. A shift is a core electron's binding energy, as XPS sees it, less its element's mean in the perfect cell. An initial-state shift has no hole, and is that of the depth of r²SCAN's 1s level, for the metals too. A shift with the hole comes from the cost in total energy of taking an electron from one atom's O 1s, In 3d, Ga 2p or Zn 2p shell and out of the cell, while the valence electrons relax, without spin, and the atoms and the other core electrons are held. That cost less the 1s level's depth is set against its mean over eight O, or two atoms of that metal, drawn at random from the perfect cell, and the difference is added to the initial-state shift. A defect's cell is aligned with the perfect one on the levels of the half of the atoms that lie furthest from the defect. The atoms described are any hydroxyl's O, the nearest metal to any H on metal and, where electrons are trapped, the nearby metal or pair of metals whose spheres gain most s electrons in r²SCAN. Beside an H, those must also match the metals that hold the electrons in our DFT code. If that leaves no O or no metal, the most changed one is added, which is that within 4 Å whose 1s level the defect moves most, up or down. In, Ga and Zn count as bonded to O within 2.65, 2.35 and 2.5 Å, and to H within 2.45, 2.2 and 2.25, and H to O within 1.3.", "film's_making": "The film is modelled by 8 cubic, periodic and stoichiometric cells of 180 atoms, with no surface and no hydrogen of their own. A learned potential cooled each from a melt, at 10 K/ps from 1,900 to 700 K, at no pressure. r²SCAN relaxed the cells to zero pressure, though a cube keeps a shear stress of about 1 GPa, and aged them: it put a vacancy (neutral, and +2) or a proton at each O, or a hydride beside each metal atom, relaxed, undid that and relaxed again, and kept any form that was over 0.04 eV lower with no O–O or metal–metal bond. A wider search can still find lower ones. A sputtered or ALD film isn't made so, and its structure may differ.", "known_errors": "An initial-state shift can have the wrong sign beside a defect: in our first 450 or so defects, r²SCAN's hole added 0.4 to 1.0 eV at a hydroxyl, and took 0.3 to 1.0 eV from a metal with trapped electrons, 0.2 ± 0.1 from a hydride's metal and 0.1 ± 0.2 from an O beside a vacancy. Beside a charged defect that was alone, with no free carriers, the shifts would be roughly 0.2 eV higher for each positive charge and lower for each negative one, which can be 100% of them, and that isn't added. The few drawn atoms leave the zero of the shifts with a hole unsure by about 0.04 eV, or 8% of a shift of 0.5 eV. In five defects' cells, a cutoff of 600 eV or four k-points moved r²SCAN's shifts by at most 0.01 eV, or 2% of their mean size. Between gases, such shifts were within about 5% of those of PySCF with all electrons, though each metal had only two or three gases. No larger cell was tried, and no second code has repeated a film.", "lab_check": "Against hydroxyls' measured O 1s shifts in eight crystalline hydroxides and oxyhydroxides, r²SCAN's were 14% (0.16 eV) off on average, mostly too small, which passes our bar of 25%. LAK's and HSE06's were 12% off. In amorphous InGaZnO₄, ZnGa₂O₄ and ZnAl₂O₄, seven separations of O 1s from a metal's line, less the same in that metal's own oxide, were 92% (0.23 eV) off in r²SCAN, which misses that bar, though the sources themselves scatter by 0.1 to 0.3 eV. The shifts of metal–metal bonds in GaSe and InSe had the right sign and were 33% too small, but are too few for a test. No shift at a vacancy or a hydride was checked.", "series": "XPS shifts: single H atoms in oxygen vacancies in amorphous In–Ga oxide (In:Ga = 1:2)", "cell": {"name": "cell 4, site 93", "atoms_with_no_defect": "In24 Ga48 O108", "side_Å": 13.1, "film's_density_g/cm³": 5.82}, "charge": "−1", "hydrogen_is": "H on metal", "metals_about_the_vacant_site_in_the_perfect_film": "InGa3", "atoms_within_4_Å_of_the_defect_or_described_below,_by_their_numbers_in_this_cell,_xyz_in_Å": "the vacant site: 0.02 -0.45 0.41; H 179: 0.00 0.00 0.00; Ga 54: -0.36 0.34 1.54; Ga 43: 1.23 -0.43 -1.22; O 78: 0.01 -1.23 2.49; Ga 56: 0.98 -2.33 1.29; O 141: 1.20 -2.25 -0.58; O 110: -2.19 0.32 1.36; O 169: -1.38 -2.40 -0.38; O 134: 0.33 0.50 -2.53; O 89: 2.58 0.51 -0.32; O 106: 1.01 1.38 2.16; O 105: -1.03 2.48 -0.78; In 6: -2.94 -1.04 -0.12; O 161: 2.60 -1.59 1.79; Ga 35: -0.20 -3.21 -1.47; Ga 33: 0.10 2.32 -2.47; In 1: 2.99 0.73 1.75; O 117: -3.42 0.75 -1.18; O 76: 0.17 -3.96 1.56; Ga 55: 0.15 3.69 0.04; O 155: 2.34 -1.04 -2.68; O 75: -2.65 -2.58 1.94; Ga 27: -2.86 2.43 -0.67; O 93: 1.34 3.32 -1.49; O 156: -0.53 3.47 1.76; Ga 59: -4.03 -2.68 -1.77", "about_this_form": ["A wider search in r²SCAN has since found a lower form at this site and charge.", "The perfect film here is a lower form of the cell, to which the search for this defect led, though the drawn atoms are the first form's.", "Its H is bonded as at charge +1, and metals nearby trap the two further electrons. Except in Ga-rich films with no In, such forms nearly always lie over their site's form at +1 in HSE06, even with the Fermi level at the conduction edge."], "atoms": [{"line": "O 1s of atom 169", "is": "the most changed O within 4 Å", "neighbours_(and_how_many_O_each_metal_has)": "Ga at 1.80 Å (4 O), In at 2.09 Å (5 O), In at 2.17 Å (6 O)", "from_the_defect_Å": 2.52, "in_the_perfect_film": "Ga at 1.89 Å (4 O), Ga at 1.92 Å (4 O), In at 2.19 Å (5 O)", "moved_from_there_Å": 1.02, "initial-state_shift_in_r²SCAN_eV": -0.85, "of_which_the_change_from_the_perfect_film_eV": -1.7, "shift_with_the_hole_eV": {"r²SCAN": -0.95, "LAK": -0.99, "HSE06": -0.99}}, {"line": "Ga 2p of atom 54", "is": "the nearest metal to an H on metal", "neighbours": "O at 1.83, 1.84 and 1.87 Å; H at 1.62 Å; nearest metal Ga at 3.00 Å", "from_the_defect_Å": 1.44, "in_the_perfect_film": "O at 1.85, 1.85, 1.89, 1.94 and 2.08 Å; nearest metal Ga at 2.79 Å", "moved_from_there_Å": 0.55, "initial-state_shift_in_r²SCAN_eV": 0.31, "of_which_the_change_from_the_perfect_film_eV": 0.54, "shift_with_the_hole_eV": {"r²SCAN": 0.06, "LAK": 0.08, "HSE06": 0.07}}, {"line": "In 3d of atom 6", "is": "a metal with a share of the trapped electrons", "neighbours": "O at 2.09, 2.13, 2.15, 2.59 and 2.64 Å; nearest metal Ga at 2.57 Å", "from_the_defect_Å": 3.07, "in_the_perfect_film": "O at 2.04, 2.13, 2.18, 2.18 and 2.19 Å; nearest metal Ga at 3.00 Å", "moved_from_there_Å": 1.54, "s_electrons_gained_in_r²SCAN": 0.13, "initial-state_shift_in_r²SCAN_eV": 0.09, "of_which_the_change_from_the_perfect_film_eV": -0.05, "shift_with_the_hole_eV": {"r²SCAN": -0.39, "LAK": -0.4, "HSE06": -0.44}}, {"line": "Ga 2p of atom 59", "is": "a metal with a share of the trapped electrons", "neighbours": "O at 1.85, 1.92 and 1.92 Å; nearest metal In at 2.57 Å", "from_the_defect_Å": 5.11, "in_the_perfect_film": "O at 1.80, 1.85, 1.88 and 1.89 Å; nearest metal Ga at 3.14 Å", "moved_from_there_Å": 0.32, "s_electrons_gained_in_r²SCAN": 0.12, "initial-state_shift_in_r²SCAN_eV": -0.01, "of_which_the_change_from_the_perfect_film_eV": -0.27, "shift_with_the_hole_eV": {"r²SCAN": -0.64, "LAK": -0.69, "HSE06": -0.67}}], "other_atoms_within_4_Å": {"columns": "the atom (and its neighbours), its distance from the defect in Å, its initial-state shift in r²SCAN, and the change in that from the perfect film, in eV", "rows": ["Ga 43 (4 O and 1 H, was 5 O) 1.79 -0.07 0.23", "O 78 (In2Ga2) 2.23 0.17 0.27", "Ga 56 (4 O, was 5 O) 2.29 0.24 0.29", "O 141 (Ga3) 2.37 0.24 0.35", "O 110 (InGa2) 2.52 0.49 0.39", "O 134 (InGa2) 2.60 -0.61 -0.42", "O 89 (In2Ga) 2.65 -0.23 0.19", "O 106 (InGa2) 2.72 -0.20 0.34", "O 105 (Ga3) 2.79 -0.41 -0.05", "O 161 (InGa2) 3.14 0.07 0.24", "Ga 35 (4 O) 3.34 -0.01 -0.30", "Ga 33 (5 O) 3.39 -0.57 -0.37", "In 1 (6 O) 3.47 -0.03 0.20", "O 117 (In2Ga) 3.69 -0.40 -0.11", "O 76 (InGa2) 3.69 -0.01 0.02", "Ga 55 (5 O) 3.70 -0.57 0.03", "O 155 (In2Ga2) 3.71 -0.31 -0.52", "O 75 (In4, was In3) 3.74 -0.42 0.12", "Ga 27 (4 O) 3.81 -0.19 0.04", "O 93 (Ga3) 3.88 -0.18 -0.10", "O 156 (Ga3) 3.93 -0.73 0.07"]}, "initial-state_shifts_in_r²SCAN_of_the_cell's_107_O": {"mean_change_from_the_perfect_film_of_the_15_within_4_Å_eV": -0.06, "greatest_eV": {"here": 0.89, "at_the_same_sites_in_the_perfect_film": 0.86}, "number_over_+0.8_eV": {"here": 2, "at_the_same_sites_in_the_perfect_film": 3}}, "rough_addition_to_the_shifts_beside_the_defect_if_it_were_alone,_with_no_background_or_free_carriers,_as_a_point_charge_in_the_film's_calculated_static_permittivity_eV": -0.2, "mean_seconds_for_one_hole_on_16_vCPUs,_with_the_last_two_starting_from_r²SCAN's_orbitals": {"the start in PBEsol": 289, "r²SCAN": 446, "LAK": 533, "HSE06": 2673}, "run_times": ["r²SCAN ground state, with core levels and field gradients, in VASP, 2 runs (180 atoms): 650 to 741 s each on 16 vCPUs (AMD EPYC).", "single points with a core hole in r²SCAN, then LAK, then HSE06, in VASP, 4 runs (180 atoms): 3,053 to 4,988 s each on 16 vCPUs (AMD EPYC, Intel Xeon).", "LAK ground state, with core levels and field gradients, in VASP (180 atoms): 583 s on 16 vCPUs (AMD EPYC).", "HSE06 ground state, with core levels and field gradients, in VASP (180 atoms): 3,197 s on 16 vCPUs (AMD EPYC)."]}